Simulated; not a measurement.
{"film": "amorphous In–Ga–Zn oxide (In:Ga:Zn = 4:2:3)", "defect": "one N in place of an O", "series": "N atoms in place of O in amorphous In–Ga–Zn oxide (In:Ga:Zn = 4:2:3), from site to site", "method": "Plane-wave PAW DFT in our DFT code, at the one k-point (¼, ¼, ¼) and at the film's own fixed lattice. r²SCAN found the structures, with the middle of a smooth cutoff at 330 eV in the searches and then at 540 eV. HSE06, DD-PBE0 and HISS are single points at those structures, at 510 eV. DD-PBE0 has 1/ε∞ = 0.267 of exact exchange, by the film's calculated ε∞, and HISS is a double range-separated hybrid. An even number of electrons was relaxed without spin, and then tested for a lower magnetic state in r²SCAN, but not in the hybrids. \"HSE06, relaxed\" is no single point, but has each structure converged again in HSE06. At each charge DFT relaxed starting structures about the site. Where a first round of those gave a form of the wanted sort, with an even number of electrons, a learned potential proposed more. The lowest form of that sort was taken, which needn't be the lowest in the cell. Where hops were searched, it then settled, step by step, into any lower minimum that it reaches with its charge kept, either over less than 0.2 eV or, if that minimum is no hop away, by a way no higher than its lowest hop. The film wasn't annealed about it. At −1 it's the ion N³⁻ at the chosen O's site, or within 2.5 Å of it. At 0 that N has one hole, and at +1 it's bonded to a neighbouring O, wherever the two then lie. A lone N with two holes, or one that is bonded to several O, wasn't searched. A single hole counts as trapped if two atoms have at least 0.45 of its spin in r²SCAN, by Hirshfeld's moments. r²SCAN tends to spread a hole, and to distort the film too little about it. It may find none where a hybrid would, and the hybrids' single points may bind one too weakly. That, or a missed form, would make the correlation energy U too low. A formation energy has the Fermi level at the same method's conduction edge, counts N from ½N₂ and O from ½O₂ at rest, and has Kumagai and Oba's correction for a charge's images. A level (q/q′) is the Fermi level at which those charges' lowest forms tie. Unless they say otherwise, levels are counted from the same method's conduction edge in the perfect cell, with its atoms at rest, so a positive one is in the band. The valence edge is that cell's highest filled level, and a level under it means that the holes would rather be in the band. Two charges' forms may lie at different places, and what is calculated from both then includes the energy of that move. The edges are from a 2×2×2 mesh through Γ. Electrons that spread over more than a quarter of the atoms are the band's, and give no value. Atoms' charges and spins, lengths and harmonic wavenumbers are r²SCAN's, the last with all but the defect's own atoms held. A free energy adds the ideal gases, those atoms' modes and an O₂'s spin states, less the chosen O's three modes for each O of the film that those atoms include or replace, and no other change in the film's vibrations or edges. To see whether the glass itself had relaxed, each of r²SCAN's forms was undone and relaxed, which can miss a gain. A form one hop away wasn't, and may include one. It's the end of a hop that was recorded, and others may end lower. In, Ga and Zn count as bonded to O, F or N within 2.65, 2.35 and 2.5 Å, and to Cl within 0.35 more. Two anions are bonded within 2.1 Å, or 2.3 with Cl. A metal's count of O leaves out an added O₂. Its bond to O is broken or made if it passes that length by 0.15 Å on both sides. Coordinates are in Å from the middle of the defect's anions, or from the O that has most of a lone hole, as are a form's distances to the chosen site and to other forms. The film's change leaves out any atom that is added or taken out, with its bonds.", "film's_making": "The film is modelled by 6 cubic, periodic and stoichiometric cells of 168 atoms, with no surface and no hydrogen of their own. A learned potential cooled each from a melt, at 10 K/ps from 1,900 to 700 K, at no pressure. 2 more of this film's cells were dropped for beginning to crystallise. r²SCAN relaxed the cells to zero pressure, though a cube keeps a shear stress of about 1 GPa, and aged them: it put a vacancy (neutral, and +2) or a proton at each O, or a hydride beside each metal atom, relaxed, undid that and relaxed again, and kept any form that was over 0.04 eV lower with no O–O or metal–metal bond. A wider search can still find lower ones. A sputtered or ALD film isn't made so, and its structure may differ.", "known_errors": "At 30 sites of ten such defects in three compositions, r²SCAN's search was repeated with up to twice the starts and other random shakes. Of their 55 forms, 51 kept their energy within 0.05 eV. The other four differed by 0.3 to 0.5 eV (20 to 35% of r²SCAN's mean gap), two each way, so a search can miss a lower form. In cells four times as large, relaxed again in r²SCAN at the lower cutoff and with no new search, 55 formation energies moved by 0.13 eV, and 39 levels by 0.12 (root mean squares; both about 9% of that gap). Those of charged added O, of two holes and of two trapped electrons moved by up to 0.5. At the same structures, 16 r²SCAN levels differed in VASP by 0.04 eV, and 47 formation energies by 0.08 (root mean squares; 3 and 6% of that gap). From each method's conduction edge, 27 two-electron levels of added O, and of N, F or Cl in an O's place, lay on average 0.60 eV higher in r²SCAN than in the RPA with G₀W₀'s edge, and 0.42 higher in HSE06 (20 and 14% of G₀W₀'s gap). DD-PBE0's and HISS's differed from the RPA's by 2 and 4% of it (root mean squares).", "lab_check": "No energy or level of this defect in an amorphous film was compared with a measurement, so those and their trends with composition are unchecked. In crystals, the enthalpies of making Zn₃N₂, GaN and InN from their metals' oxides and N₂, with O₂ given off, were compared with measured ones, at 298 K and with r²SCAN's harmonic modes. HSE06's were 8% too low (0.39 eV for each N; a root mean square), which misses our bar of 0.2 eV, DD-PBE0's 8%, r²SCAN's 6% and HISS's 3%. HSE06's changes between metals were off by 22% of the measured changes, within our bar of 50%. In crystalline ZnO, the (0/−1) level's depth under the conduction edge was compared with a measured optical threshold. HSE06's was 45% too shallow (0.95 eV), which misses our bar of 0.3 eV, r²SCAN's 72%, DD-PBE0's 30% and HISS's 27%, though a threshold can overstate a level's depth. There HSE06 puts most of the neutral form's hole on N, as is observed. The level's change between oxides is unchecked. HSE06's gap of amorphous InGaZnO₄ is 21% under measured ones, and DD-PBE0's and HISS's are 8 to 9% over.", "cell": {"atoms": "In32 Ga16 Zn24 O96", "side_Å": 12.91, "film's_density_g/cm³": 6.04}, "site": "cell 5, site 96 (In2Ga), an O that was chosen at random, apart from its cell's others", "that_O_in_the_perfect_film": {"its_metals_(and_how_many_O_each_has)": "Ga at 1.85 Å (4 O), In at 2.09 Å (6 O), In at 2.14 Å (6 O)", "Bader_charge_e": -1.31, "electron's_potential_energy_over_the_mean_at_O_eV": 0.22, "atoms_within_3.5_Å_of_it_xyz": "O 0.00 0.00 0.00; Ga 1.63 0.04 0.87; In -0.93 1.78 -0.56; In -0.63 -2.02 0.32; Zn -1.00 0.37 2.36; O 1.79 -1.77 1.15; O 0.98 0.79 2.49; O -2.22 1.40 1.10; O 2.44 -0.64 -1.43; O 0.21 -2.49 -1.73; O -2.41 0.65 -1.76; O -0.71 -1.64 2.49; O 0.69 2.24 -1.98; O 0.72 3.06 0.63; O 2.87 1.39 0.45; O -2.72 -1.74 0.32; In 1.74 0.57 -2.96"}, "cell's_gap_eV": {"r²SCAN": 1.12, "HSE06": 2.2, "DD-PBE0": 3.06, "HISS": 3.15, "HSE06, relaxed": 2.27}, "calculated_static_permittivity_in_the_correction": 13.1, "charges": [{"charge": "+1", "starting_structures": "33", "it_is": "N bonded to an O", "bonds": ["O–N at 1.576 Å"], "its_anions": [{"atom": "O", "its_metals_(and_how_many_O_each_has)": "Ga at 1.96 Å (4 O), Zn at 1.97 Å (4 O), Ga at 2.35 Å (4 O)", "Bader_charge_e": -0.92}, {"atom": "N", "its_metals_(and_how_many_O_each_has)": "Ga at 1.90 Å (4 O), In at 2.16 Å (5 O), In at 2.36 Å (5 O), Zn at 2.49 Å (4 O)", "Bader_charge_e": -0.93}], "from_the_chosen_site_Å": 1.35, "film's_change": {"furthest_move": "O by 0.76 Å", "move_over_0.5_Å": "1 O, 1 In and 1 Ga", "bonds_broken": "2 In–O", "bonds_made": "1 In–O and 2 Ga–O"}, "atoms_within_3.5_Å_xyz": "O 0.14 0.24 0.74; N -0.14 -0.24 -0.74; Ga 1.70 -0.71 -0.74; Zn -1.70 -0.27 1.21; Ga 0.82 2.06 1.04; In -1.28 1.32 -1.70; O 2.42 1.00 -0.61; In -0.90 -2.48 -0.71; O 1.42 -2.35 0.01; O 0.33 2.68 -0.68; O -2.68 0.88 -0.09; O -1.11 -2.20 1.44; Ga 1.78 2.23 -1.99", "its_own_atoms'_wavenumbers_cm⁻¹": [718, 678, 561, 457, 330, 252], "formation_energy_eV": {"r²SCAN": 5.58, "HSE06": 5.76, "DD-PBE0": 6.16, "HISS": 6.46, "HSE06, relaxed": 5.78}, "of_which_the_images'_correction_in_r²SCAN_eV": 0.1, "to_add_for_a_free_energy_eV": {"against": "1 bar of N₂ and 0.2 bar of O₂"}}, {"charge": "0", "starting_structures": "7, of which 1 shared their charge with a band, or had no bond to hold it", "its_anions": [{"atom": "N", "its_metals_(and_how_many_O_each_has)": "Ga at 1.89 Å (3 O), In at 2.12 Å (5 O), In at 2.16 Å (4 O)", "Bader_charge_e": -1.16, "spin": 0.76}], "atoms_with_at_least_0.1_of_the_hole's_spin": [{"atom": "N", "its_metals_(and_how_many_O_each_has)": "Ga at 1.89 Å (3 O), In at 2.12 Å (5 O), In at 2.16 Å (4 O)", "Bader_charge_e": -1.16, "spin": 0.76, "is_the_defect's_own_atom": true}], "from_the_chosen_site_Å": 0.05, "film's_change": {"furthest_move": "O by 0.10 Å"}, "atoms_within_3.5_Å_xyz": "N 0.00 0.00 0.00; Ga 1.66 0.05 0.91; In -0.95 1.82 -0.56; In -0.70 -2.01 0.36; Zn -1.02 0.38 2.42; O 0.94 0.82 2.50; O 1.86 -1.74 1.26; O 2.41 -0.60 -1.37; O -2.22 1.40 1.13; O 0.21 -2.49 -1.70; O -2.44 0.68 -1.74; O -0.72 -1.62 2.53; O 0.70 2.29 -1.97; O 2.88 1.43 0.51; O 0.72 3.11 0.66; O -2.78 -1.74 0.36; In 1.73 0.61 -2.92; O -0.20 -0.01 -3.49", "formation_energy_eV": {"r²SCAN": 4.57, "HSE06": 4.62, "DD-PBE0": 4.62, "HISS": 4.69, "HSE06, relaxed": 4.61}}, {"charge": "−1", "starting_structures": "23", "it_is": "a nitride ion", "its_anions": [{"atom": "N", "its_metals_(and_how_many_O_each_has)": "Ga at 1.86 Å (3 O), Zn at 1.99 Å (3 O), In at 2.08 Å (5 O), In at 2.17 Å (5 O)", "Bader_charge_e": -1.54}], "from_the_chosen_site_Å": 0.56, "film's_change": {"furthest_move": "O by 0.98 Å", "move_over_0.5_Å": "1 O and 1 Zn", "bonds_broken": "2 Zn–O", "bonds_made": "1 Zn–O"}, "atoms_within_3.5_Å_xyz": "N 0.00 0.00 0.00; Ga 1.79 -0.08 0.49; Zn -1.14 0.13 1.63; In -0.86 1.57 -1.06; In -0.53 -2.09 -0.18; O -2.38 1.38 0.46; O 1.93 -1.93 0.61; O -0.62 -1.89 2.04; O 0.97 2.88 0.27; O 1.98 0.60 2.26; O -2.65 -1.82 -0.14; O 3.05 1.24 -0.14; O -2.32 0.47 -2.32; O 2.54 -0.75 -2.03; O 0.78 2.12 -2.46; O 0.29 -2.52 -2.26", "its_own_atoms'_wavenumbers_cm⁻¹": [753, 588, 437], "highest_filled_Kohn–Sham_level,_where_it's_over_the_valence_edge_and_lies_at_the_defect,_from_the_conduction_edge_eV": {"HSE06": -1.57, "DD-PBE0": -2.41, "HISS": -2.36, "HSE06, relaxed": -1.62}, "formation_energy_eV": {"r²SCAN": 4.37, "HSE06": 4.24, "DD-PBE0": 3.91, "HISS": 4.19, "HSE06, relaxed": 4.2}, "of_which_the_images'_correction_in_r²SCAN_eV": 0.11, "to_add_for_a_free_energy_eV": {"against": "1 bar of N₂ and 0.2 bar of O₂", "100 °C": -0.04}}], "between_the_charges'_forms_in_r²SCAN_Å": {"+1 and 0": 1.4, "+1 and −1": 0.9, "0 and −1": 0.6}, "levels_from_the_conduction_edge_eV": {"(+1/−1)": {"r²SCAN": -0.6, "HSE06": -0.76, "DD-PBE0": -1.13, "HISS": -1.14, "HSE06, relaxed": -0.79}, "(+1/0)": {"r²SCAN": -1.0, "HSE06": -1.15, "DD-PBE0": -1.54, "HISS": -1.78, "HSE06, relaxed": -1.17}, "(0/−1)": {"r²SCAN": -0.2, "HSE06": -0.38, "DD-PBE0": -0.71, "HISS": -0.5, "HSE06, relaxed": -0.42}}, "those_levels_over_the_valence_edge_eV": {"(+1/−1)": {"r²SCAN": 0.52, "HSE06": 1.44, "DD-PBE0": 1.94, "HISS": 2.01, "HSE06, relaxed": 1.48}, "(+1/0)": {"r²SCAN": 0.12, "HSE06": 1.06, "DD-PBE0": 1.52, "HISS": 1.37, "HSE06, relaxed": 1.1}, "(0/−1)": {"r²SCAN": 0.92, "HSE06": 1.83, "DD-PBE0": 2.35, "HISS": 2.65, "HSE06, relaxed": 1.85}}, "correlation_energy_U,_the_second_electron's_level_less_the_first's_eV": {"r²SCAN": 0.8, "HSE06": 0.77, "DD-PBE0": 0.83, "HISS": 1.28, "HSE06, relaxed": 0.75}, "stablest_of_these_charges_at_the_conduction_edge,_before_any_hop": {"r²SCAN": "−1", "HSE06": "−1", "DD-PBE0": "−1", "HISS": "−1", "HSE06, relaxed": "−1"}, "those_methods_agree_on_it": true, "formation_energy_of_this_site's_bare_vacancy,_before_any_settling_elsewhere,_by_charge_eV": {"+2": {"r²SCAN": 3.2, "HSE06": 3.43, "DD-PBE0": 4.22, "HISS": 4.62, "HSE06, relaxed": 3.48}, "0": {"r²SCAN": 3.81, "HSE06": 3.54, "DD-PBE0": 3.59, "HISS": 3.96, "HSE06, relaxed": 3.52}}, "energy_of_filling_it_from_½N₂,_with_electrons_at_the_conduction_edge_eV": {"from charge 0 to −1": {"r²SCAN": 0.56, "HSE06": 0.7, "DD-PBE0": 0.32, "HISS": 0.23, "HSE06, relaxed": 0.68}, "from charge +2 to −1": {"r²SCAN": 1.17, "HSE06": 0.8, "DD-PBE0": -0.31, "HISS": -0.43, "HSE06, relaxed": 0.72}}, "notes": ["At charge −1, the film doesn't go back once the defect is undone, but in r²SCAN stays 0.22 eV over where it began."], "note_on_the_runs": "A run of rough relaxations has up to four, with the time of all and the steps of the longest.", "run_times": ["rough r²SCAN relaxations of a search, in our DFT code, 32 runs (168 atoms): 68 to 3,046 s each on 4 vCPUs (AMD EPYC, Intel Xeon).", "relaxations with a learned potential, and not DFT, 2 runs (168 atoms): 6 s each on one shared H100.", "r²SCAN relaxation and single point, in our DFT code, 6 runs (168 atoms): 197 to 824 s each on 8 vCPUs (AMD EPYC, Intel Xeon).", "single points in HSE06, DD-PBE0, HISS, with the search for lower states, in our DFT code, 3 runs (168 atoms): 41 to 88 s each on one H100.", "HSE06 relaxation and single point, in our DFT code, 3 runs (168 atoms): 24 to 61 s each on one H100.", "r²SCAN force constants by finite differences, in our DFT code, 3 runs (168 atoms): 210 to 1,254 s each on 8 vCPUs (AMD EPYC, Intel Xeon).", "the molecule N₂ in each method, with its modes, in our DFT code (2 atoms): 489 s on 8 vCPUs (Intel Xeon).", "the molecule O₂ in each method, in our DFT code (2 atoms): 291 s on 8 vCPUs (AMD EPYC).", "rough r²SCAN relaxations of a search, in our DFT code (168 atoms): 48 s on 8 vCPUs (AMD EPYC).", "single points in HSE06, DD-PBE0, HISS, with the search for lower states, in our DFT code (168 atoms): 76 s on one H200.", "HSE06 relaxation and single point, in our DFT code (168 atoms): 23 s on one H200.", "single points in r²SCAN, HSE06, DD-PBE0, HISS, with the search for lower states, in our DFT code (168 atoms): 124 s on one H200.", "single points in HSE06, with the search for lower states, in our DFT code (168 atoms): 43 s on one H200."]}